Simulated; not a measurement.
{"formula": "K2LiSbO4", "space_group": "I-4", "property": "electric field gradients and quadrupole couplings", "method": {"name": "r²SCAN", "program": "dft", "known_error": "In our tests on 74 crystals, 83 quadrupole couplings of various elements lay typically 10% from the measured ones, and within 25% four times in five, though small ones can be far off."}, "notes": ["The gradients are for atoms at rest. Vzz is the tensor's principal value of largest size. A coupling is the size of eQVzz/h, for the isotope's tabulated quadrupole moment Q (Stone, IAEA, INDC(NDS)-0833, 2021). A site's number counts its element's sites in the structure's order.", "Spin–orbit coupling is left out, which can move the gradients at and beside Sb. In our tests it moved some heavy elements' by next to nothing, and Bi's in Bi₂Se₃ by over half.", "The remaining notes are on the crystal's structure and ground state.", "The gap in r²SCAN is typically 20 to 30% too narrow, by our tests."], "structure": {"cell": {"a": 5.862, "c": 7.554}, "sites": [["K", "2a", 0, 0, 0], ["K", "2c", 0, 0.5, 0.25], ["Li", "2b", 0, 0, 0.5], ["Sb", "2d", 0, 0.5, 0.75], ["O", "8g", 0.1419, 0.2695, 0.6149]], "relaxed_in": "r²SCAN", "starting_structure": "a calculated one from the Alexandria database"}, "values": {"sites": {"K1": {"Vzz_1e21_V_per_m2": 3.17, "asymmetry": 0.0, "isotope": "39K", "quadrupole_coupling_size_MHz": 4.63, "highest_NQR_line_MHz": 2.31}, "K2": {"Vzz_1e21_V_per_m2": 0.83, "asymmetry": 0.0, "isotope": "39K", "quadrupole_coupling_size_MHz": 1.2, "highest_NQR_line_MHz": 0.602}, "Li": {"Vzz_1e21_V_per_m2": 0.158, "asymmetry": 0.0, "isotope": "7Li", "quadrupole_coupling_size_MHz": 0.153, "highest_NQR_line_MHz": 0.076}, "Sb": {"Vzz_1e21_V_per_m2": 3.7, "asymmetry": 0.0, "Vzz_axis": "along c", "isotope": "121Sb", "quadrupole_coupling_size_MHz": 48.5, "highest_NQR_line_MHz": 14.6}, "O": {"Vzz_1e21_V_per_m2": 11.3, "asymmetry": 0.17, "isotope": "17O", "quadrupole_coupling_size_MHz": 6.97, "highest_NQR_line_MHz": 2.08}}}, "ground_state": {"method": "r²SCAN", "program": "dft", "energy_above_hull_meV_per_atom": 41, "magnetic_order": "none"}, "notes_on_the_results": {"notes": ["By Löwdin's projections, Sb's p orbital along the axis of Vzz holds 0.65 electrons, and the two across it 0.63 each on average. These counts move charge from anions to cations, so they compare only between sites with like neighbours, and to about 0.03 electron. In our tests an imbalance of under 0.2 electron followed the gradient poorly."]}, "run_times": {"this_property": ["r²SCAN single point with electric field gradients (8 atoms, 7×7×7 k-mesh): 9 s on 4 vCPUs (Intel Xeon).", "r²SCAN single point (8 atoms, 7×7×7 k-mesh): 11 s on 4 vCPUs (Intel Xeon).", "Together these used 80 vCPU-seconds."]}}